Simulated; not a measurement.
{"formula": "YAl3N4", "space_group": "Cm", "property": "a dopant's or impurity's charge states, levels and formation energy", "of": {"defect": "In on Al's site", "site": ["Al", "2a", 0.2359, 0, 0.8852]}, "series": ["Guests on Al's site in YAl3N4 (Cm)", "In on Al's site in different crystals"], "results": {"r²SCAN": {"method": {"name": "r²SCAN supercell at one k-point, searched from several starting structures in PBEsol, with more supplied afterwards, corrected for its size, and set against HSE06's band edges, with the energies of the states that are stable or nearly so from a larger supercell of 144 atoms", "program": "VASP 6.6.1 for the supercells and the alignment of the band edges, and our DFT code for the host's permittivities, gap in HSE06 and competing phases, with our own scripts for the search, the relaxations and the size correction", "known_error": "As it's run here, against 16 measured levels of s and p elements on a site (12 in Si or Ge), this method was 0.09 eV off on average, or 7% of the gap (34% at worst), where guessing mid-gap is 31% off. That passed our mark. It gave no value for 2 more. The tests of the method as it's run here weren't blind: the calculation, and our rules for which values count, were refined after results on those cases had been seen, though nothing was fitted to them. Formation energies were checked only for 8 interstitial 3d metals in Si, and were 0.43 eV (16%) from measured ones on average, and mostly too low.", "formation_energies": "They are VASP's, all lowered by 0.04 eV, which is our DFT code's difference from it on single points at a charge of 0, each with its own elements. That is because VASP's PAW files here are lighter."}, "values": {"host_band_gap_in_HSE06_eV": 3.71, "stable_charges": [0, -2], "further_charges_may_be_stable": true, "transition_levels": [{"charges": "0/-2", "above_valence_band_eV": 3.6, "below_conduction_band_eV": 0.1}], "formation_energy_with_fermi_level_at_valence_band_top_eV": {"0": 0.22, "-1": 4.07, "-2": 7.43}, "formation_energy_with_fermi_level_in_mid_gap_eV": 0.22, "growth_for_these_energies": {"favours_the_defect": "most", "chemical_potentials_from_elements_at_0_K_eV": {"In": 0.0, "Al": -2.23}, "in_equilibrium_with": ["the phases into which the crystal would decompose, in its place", "elemental In", "N₂ gas at 1000 K and 1 bar", "solid AlN from the Materials Project"]}, "capture_of_a_carrier": {"charge_before": -2, "captures": "hole", "zero_phonon_line_eV": 3.36, "relaxation_energy_eV": 0.68, "mean_phonon_energy_meV": 56, "huang_rhys_factor": 12.3, "classical_barrier_to_nonradiative_capture_eV": 2.61, "emission_peak_if_radiative_eV": 2.68, "emission_width_at_300_K_eV": 0.52}}, "bader_charges": {"method": "Bader's partition of r²SCAN's density in our DFT code, on VASP's structures and spins, in units of e. They are usually much smaller than formal charges.", "by_the_cell's_charge": {"+1": {"guest": 1.5, "atom_that_it_replaces": 2.47, "nearest_neighbours": [{"element": "N", "count": 4, "mean_charge": -2.02, "in_the_perfect_crystal": -2.39}]}, "0": {"guest": 1.48, "atom_that_it_replaces": 2.47, "nearest_neighbours": [{"element": "N", "count": 4, "mean_charge": -2.15, "in_the_perfect_crystal": -2.39}]}, "−2": {"guest": 0.53, "atom_that_it_replaces": 2.47, "nearest_neighbours": [{"element": "N", "count": 3, "mean_charge": -2.24, "in_the_perfect_crystal": -2.39}]}}}, "second_code": {"method": "Our DFT code repeated the stable states in r²SCAN as single points on VASP's structures and spins, with its own PAW files and its own energies of the elements. It then searched each for a lower electronic state, with the spin free and the atoms held. The structures, the band edges, any change in a larger supercell and any hydrogen-like estimate are taken from the first calculation, so those aren't checked.", "levels_above_valence_band": {"(0/−2)": {"VASP_eV": 3.6, "dft_eV": 3.62, "difference_as_percent_of_the_gap": 0.3}}, "formation_energy_from_the_elements_in_mid_gap": {"VASP_eV": 2.49, "dft_eV": 2.45, "difference_as_percent": -1.8}, "search_by_charge": {"+1": "It found no state more than 0.05 eV lower.", "0": "It found no state more than 0.05 eV lower.", "−2": "It found no state more than 0.05 eV lower."}}, "g0w0": {"method": "Our DFT code ran G₀W₀ from r²SCAN, without spin–orbit coupling, on the host's own cell, with a k-mesh of 4×3×4, and on the defect's closed shells, with the supercell's 72 sites and one k-point. A closed shell's quasiparticle gives the level with the atoms held, and our own code corrects that for the cell's size, taking its charge as a point. VASP's energy of the relaxation that follows is added where an electron leaves, and subtracted where one arrives. A level that takes several electrons at once is the mean of its steps. These levels weren't converged in the cell's size or checked against measurements, and a d or f level can depend strongly on the functional from which G₀W₀ starts.", "host's_gap_eV": 4.09, "levels": {"(0/−2)": {"r²SCAN's_level_as_percent_of_HSE06's_gap": 97, "G₀W₀'s_level_above_its_valence_band_eV": 3.69, "as_percent_of_its_gap": 90, "steps": [{"from_charge": 0, "to_charge": -1, "G₀W₀'s_level_with_the_atoms_held_eV": 4.66, "r²SCAN's_relaxation_energy_eV": 0.7, "change_in_a_larger_supercell_eV": 0.06}, {"from_charge": -2, "to_charge": -1, "G₀W₀'s_level_with_the_atoms_held_eV": 2.63, "r²SCAN's_relaxation_energy_eV": 0.68, "change_in_a_larger_supercell_eV": 0.04}]}}}}, "HSE06": {"method": {"name": "HSE06 supercell at one k-point, with the atoms relaxed from where r²SCAN left them after a search in PBEsol, and from the structures that were supplied afterwards, and corrected for its size, with r²SCAN's changes of energy in a larger supercell of 144 atoms", "program": "Our DFT code, after the semilocal runs in VASP 6.6.1, with our own scripts for the search, the relaxations and the size correction", "known_error": "As it's run here, against 18 measured levels of s and p elements on a site (13 in Si or Ge), this method was 0.08 eV off on average, or 9% of the gap (36% at worst), and mostly too high, where guessing mid-gap is 32% off. That passed our mark. The tests of the method as it's run here weren't blind: the calculation, and our rules for which values count, were refined after results on those cases had been seen, though nothing was fitted to them."}, "values": {"host_band_gap_eV": 3.73, "stable_charges": null, "transition_levels": [{"charges": "+1/0", "above_valence_band_eV": null, "below_conduction_band_eV": null}, {"charges": "0/-2", "above_valence_band_eV": 3.59, "below_conduction_band_eV": 0.14}]}}, "DD-RSH-CAM": {"method": {"name": "DD-RSH-CAM supercell at one k-point, with the atoms relaxed from where r²SCAN left them after a search in PBEsol, and from the structures that were supplied afterwards, and corrected for its size, with r²SCAN's changes of energy in a larger supercell of 144 atoms", "program": "Our DFT code, after the semilocal runs in VASP 6.6.1, with our own scripts for the search, the relaxations and the size correction", "known_error": "As it's run here, against 16 measured levels of s and p elements on a site (13 in Si or Ge), this method was 0.10 eV off on average, or 10% of the gap (42% at worst), and mostly too high, where guessing mid-gap is 31% off. That passed our mark. It gave no value for 2 more. The tests of the method as it's run here weren't blind: the calculation, and our rules for which values count, were refined after results on those cases had been seen, though nothing was fitted to them."}, "values": {"host_band_gap_eV": 4.26, "stable_charges": null, "transition_levels": [{"charges": "+1/0", "above_valence_band_eV": null, "below_conduction_band_eV": null}, {"charges": "0/-2", "above_valence_band_eV": 4.07, "below_conduction_band_eV": 0.19}]}}}, "formation_energy_from_the_elements_in_mid_gap": {"about": "The guest comes from its element at 0 K, and any atom that it replaces returns to its own, so no compound limits their chemical potentials. The Fermi level is in the middle of HSE06's gap, and each method has its own lowest charge there. The elements have r²SCAN's structures and magnetic orders in each method, but for weak moments and moves worth under 0.05 eV, and any change that r²SCAN found in a larger supercell is added in each, unless the notes on HSE06 say otherwise. Unless it's noted otherwise, the r²SCAN and rev-vdW-DF2 values are VASP's, shifted by our DFT code's difference from it on single points in r²SCAN. The HSE06 value comes from the same code and supercells as its levels, with no dispersion forces. The rev-vdW-DF2 value comes from single points in VASP on r²SCAN's structures and spins, at each charge within 0.5 eV of the lowest in r²SCAN. HSE06's and rev-vdW-DF2's formation energies haven't been checked against measurements.", "r²SCAN": {"program": "VASP, shifted towards our DFT code", "charge": 0, "energy_eV": 2.45}, "HSE06": {"program": "our DFT code", "charge": 0, "energy_eV": 2.52, "by_charge_with_fermi_level_at_valence_band_top_eV": {"0": 2.52, "−2": 9.7}}, "rev-vdW-DF2": {"program": "VASP, shifted towards our DFT code", "charge": 0, "energy_eV": 2.63}, "agreement": {"on_the_sign": "they agree", "spread_eV": 0.18, "spread_as_percent_of_the_mean_size": 7}}, "explaining_quantities": {"about": "These are for the first supercell, and the charges that came out stable, except those whose energy is only an estimate. Each functional relaxes from the last one's structure, and stops once it's predicted to gain under 8 meV more (16 in r²SCAN, after its first step), so distances may be a few hundredths of an Å off its own minimum, or still the last one's. One k-point can split bonds that should be equal, by as much as 6% for a soft centre in a narrow gap, and so a splitting of that size doesn't show a real distortion. A guest's move off its site may be false too. Orbitals are Kohn–Sham ones at the supercell's one k-point, which misses the band edges, and count from that functional's own valence-band top with no correction for the cell's charge, so they aren't transition levels. The nearest atoms needn't all be bonded.", "host_band_edges_on_r²SCAN's_structure_with_the_mean_potentials_aligned": {"r²SCAN": {"valence_band_top_eV": 0.0, "conduction_band_bottom_eV": 2.99}, "HSE06": {"valence_band_top_eV": -0.67, "conduction_band_bottom_eV": 3.04}}, "host_static_permittivity_in_r²SCAN_principal_values": [9.7, 9.8, 11.6], "r²SCAN": {"moments_and_shares": "within VASP's atomic spheres", "nearest_atoms_of_the_replaced_atom_Å": {"N": [1.91, 1.93, 1.93, 2.06]}, "by_charge": {"+1": {"is_settled": false, "nearest_atoms_Å": {"N": [2.13, 2.13, 2.19, 2.19]}, "guest_off_its_site_Å": 0.07, "largest_move_of_a_host_atom_Å": 0.88, "the_cell's_moment_μB": 1, "moment_on_the_guest_μB": -0.01, "highest_filled_orbital": {"eV": -0.06, "percent_on_the_guest": 0}, "lowest_empty_orbital": {"eV": 0.63, "percent_on_the_guest": 2}}, "0": {"nearest_atoms_Å": {"N": [2.14, 2.14, 2.17, 2.24]}, "guest_off_its_site_Å": 0.05, "largest_move_of_a_host_atom_Å": 0.22, "the_cell's_moment_μB": 0, "highest_filled_orbital": {"eV": -0.01, "percent_on_the_guest": 0}, "lowest_empty_orbital": {"eV": 3.51, "percent_on_the_guest": 13}}, "-2": {"nearest_atoms_Å": {"N": [2.27, 2.27, 2.57], "Y": [2.94]}, "guest_off_its_site_Å": 0.14, "largest_move_of_a_host_atom_Å": 1.04, "the_cell's_moment_μB": 0, "highest_filled_orbital": {"eV": 1.77, "percent_on_the_guest": 29}, "lowest_empty_orbital": {"eV": 3.69, "percent_on_the_guest": 8}}}}, "HSE06": {"moments_and_shares": "Hirshfeld's and Voronoi's, in our DFT code", "nearest_atoms_of_the_replaced_atom_Å": {"N": [1.91, 1.93, 1.93, 2.07]}, "by_charge": {"+1": {"is_settled": false, "nearest_atoms_Å": {"N": [2.13, 2.13, 2.17, 2.21]}, "guest_off_its_site_Å": 0.08, "largest_move_of_a_host_atom_Å": 0.89, "the_cell's_moment_μB": 1, "moment_on_the_guest_μB": 0.01, "highest_filled_orbital": {"eV": -0.05, "percent_on_the_guest": 0}, "lowest_empty_orbital": {"eV": 1.69, "percent_on_the_guest": 2}}, "0": {"is_settled": false, "nearest_atoms_Å": {"N": [2.15, 2.15, 2.17, 2.24]}, "guest_off_its_site_Å": 0.05, "largest_move_of_a_host_atom_Å": 0.22, "the_cell's_moment_μB": 0, "highest_filled_orbital": {"eV": -0.01, "percent_on_the_guest": 0}, "lowest_empty_orbital": {"eV": 4.31, "percent_on_the_guest": 9}}, "-2": {"is_settled": false, "nearest_atoms_Å": {"N": [2.26, 2.27, 2.56], "Y": [2.97]}, "guest_off_its_site_Å": 0.13, "largest_move_of_a_host_atom_Å": 1.04, "the_cell's_moment_μB": 0, "highest_filled_orbital": {"eV": 2.09, "percent_on_the_guest": 28}, "lowest_empty_orbital": {"eV": 4.45, "percent_on_the_guest": 9}}}}, "DD-RSH-CAM": {"moments_and_shares": "Hirshfeld's and Voronoi's, in our DFT code", "nearest_atoms_of_the_replaced_atom_Å": {"N": [1.91, 1.93, 1.93, 2.07]}, "by_charge": {"+2": {"is_settled": false, "nearest_atoms_Å": {"N": [2.13, 2.13, 2.18, 2.23]}, "guest_off_its_site_Å": 0.09, "largest_move_of_a_host_atom_Å": 0.9, "the_cell's_moment_μB": 0, "highest_filled_orbital": {"eV": -0.1, "percent_on_the_guest": 0}, "lowest_empty_orbital": {"eV": 1.71, "percent_on_the_guest": 0}}, "+1": {"is_settled": false, "nearest_atoms_Å": {"N": [2.13, 2.13, 2.16, 2.23]}, "guest_off_its_site_Å": 0.09, "largest_move_of_a_host_atom_Å": 0.9, "the_cell's_moment_μB": 1, "moment_on_the_guest_μB": 0.01, "highest_filled_orbital": {"eV": -0.06, "percent_on_the_guest": 0}, "lowest_empty_orbital": {"eV": 2.75, "percent_on_the_guest": 2}}, "0": {"is_settled": false, "nearest_atoms_Å": {"N": [2.15, 2.15, 2.17, 2.25]}, "guest_off_its_site_Å": 0.05, "largest_move_of_a_host_atom_Å": 0.22, "the_cell's_moment_μB": 0, "highest_filled_orbital": {"eV": -0.02, "percent_on_the_guest": 0}, "lowest_empty_orbital": {"eV": 4.94, "percent_on_the_guest": 8}}, "-2": {"is_settled": false, "nearest_atoms_Å": {"N": [2.27, 2.27, 2.57], "Y": [2.99]}, "guest_off_its_site_Å": 0.14, "largest_move_of_a_host_atom_Å": 1.05, "the_cell's_moment_μB": 0, "highest_filled_orbital": {"eV": 2.27, "percent_on_the_guest": 29}, "lowest_empty_orbital": {"eV": 5.11, "percent_on_the_guest": 8}}}}}, "structure": {"host": {"relaxed_in": "r²SCAN", "relaxed_by": "our DFT code", "cell": {"a": 11.845, "b": 3.271, "c": 5.736, "beta": 118.34}, "sites": [["Y", "2a", 0, 0, 0], ["Al", "2a", 0.2359, 0, 0.8852], ["Al", "2a", 0.4979, 0, 0.4855], ["Al", "2a", 0.7508, 0, 0.414], ["N", "2a", 0.053, 0, 0.6809], ["N", "2a", 0.3036, 0, 0.2896], ["N", "2a", 0.5731, 0, 0.2669], ["N", "2a", 0.7878, 0, 0.784]], "starting_structure": "an ordered model of a disordered alloy, made by putting other elements into a structure from the Materials Project or the Crystallography Open Database and relaxing it with the learned potential PET-OMat"}, "defect_in_r²SCAN": {"supercell_vectors_Å": [[0.0, -9.812, 0.0], [9.133, 0.0, 5.029], [-8.634, -4.906, 5.067]], "the_16_nearest_atoms_from_the_guest_by_charge_Å": {"+1, not settled": [["N", 1.04, -1.78, -0.53], ["N", 1.04, 1.79, -0.53], ["N", -0.65, 0.0, 2.09], ["N", -1.84, 0.0, -1.19], ["Al", -1.72, 1.69, -2.07], ["Al", -1.72, -1.69, -2.07], ["Y", -3.14, 0.0, 0.59], ["Al", 1.53, 1.66, -2.37], ["Al", 1.53, -1.66, -2.37], ["Al", 0.07, -3.31, 0.0], ["Al", 0.07, 3.31, 0.0], ["Y", 2.91, 1.64, 0.63], ["Y", 2.91, -1.65, 0.62], ["Al", -1.28, -1.69, 2.73], ["Al", -1.28, 1.7, 2.73], ["N", -0.18, 1.66, -3.09]], "0": [["N", 0.98, 1.8, -0.6], ["N", 0.98, -1.81, -0.6], ["N", -1.81, 0.0, -1.19], ["N", -0.32, 0.0, 2.22], ["Y", -3.18, 0.0, 0.53], ["Al", -1.81, 1.65, -2.11], ["Al", -1.81, -1.66, -2.11], ["Al", -0.02, 3.3, -0.07], ["Al", 1.46, 1.67, -2.45], ["Al", 1.46, -1.68, -2.45], ["Al", -0.02, -3.31, -0.07], ["Y", 2.86, 1.65, 0.55], ["Y", 2.85, -1.66, 0.55], ["Al", 1.48, 0.0, 3.04], ["Al", -1.3, 1.63, 2.67], ["Al", -1.3, -1.64, 2.67]], "-2": [["N", 1.13, -1.85, -0.67], ["N", 1.18, 1.82, -0.67], ["N", -0.17, -0.05, 2.56], ["Y", -2.92, -0.04, 0.34], ["N", -2.36, -0.04, -1.83], ["Al", 0.04, 3.22, -0.19], ["Al", -1.22, 1.54, 2.6], ["Al", 0.04, -3.29, -0.19], ["Al", -1.22, -1.63, 2.61], ["Al", 1.53, 1.66, -2.51], ["Al", 1.52, -1.73, -2.51], ["Al", -1.86, 1.66, -2.32], ["Al", -1.86, -1.74, -2.33], ["Y", 3.02, 1.6, 0.53], ["Y", 2.99, -1.69, 0.52], ["Al", 1.65, -0.05, 3.07]]}}}, "notes": {"on all the methods": ["Charges from +2 to −3 were calculated, in a supercell of 72 atoms whose images lie 9.8 Å apart. There, at one mean-value k-point, away from Γ, VASP relaxed 118 defect structures with PBEsol, and then, with r²SCAN, the best at each charge that the defect held. A relaxation stops, often at its first step in the second functional, once it is predicted to gain under 4 meV more in the first or 8 meV in the second (16 after its first step), and that gain is counted. One that runs out of steps may have up to 50 meV left. The size correction (after Kumagai and Oba) uses a static permittivity of 9.7 to 11.6 by axis. Of the structures in PBEsol, 24 began from random distortions on the reported site, at charges of +1, 0, −1 and −2, and eleven of these came to no usable end. Where PBEsol left other forms near the best there, the lowest few were relaxed in r²SCAN too. Last, six in PBEsol began from the best structure of a nearby charge. That stage found no clearly lower state that is counted. After all that, one more structure on the reported site was supplied, since other runs of ours suggested a lower state or a further stable charge. At −3 there was one from an earlier pass of this study, which only a hybrid had reached. That one was relaxed in r²SCAN in the first supercell and, if it was sound there, in the larger one, which decides. At −3 it gave no clearly lower state that is counted in r²SCAN. Each of three sites of Al had its own search through the charges. The numbers here are for the site Al1, on which the defect costs least in r²SCAN, to within 0.1 eV, in mid-gap.", "The levels on the other sites are only for information, and are from r²SCAN's energies in the first supercell, counted from HSE06's valence-band top. On Al3 it costs 0.16 eV more in mid-gap, and has no level in the gap, though that isn't settled. On Al2 it costs 0.52 eV more in mid-gap, and has (+1/0) at 0.17 eV. On Al3 the levels aren't settled, since the search for a trapped hole found, as its lowest, one that is spread over many atoms, whose depth this method can't give. So a lower state on another site may have been missed.", "An electron that might trap itself beside it wasn't sought.", "Only the nearest neighbours are listed, so longer bonds may be left out.", "An element's sites are numbered in the order in which the structure lists them.", "Every value leaves out spin–orbit coupling, which in r²SCAN hardly changes the host's gap.", "The host was relaxed with its symmetry kept. On a coarser k-mesh that both codes took, VASP's gap with the supercell's PAW files differs from our DFT code's in HSE06 by −0.021 eV (−0.6%), and in DD-RSH-CAM by −0.032 eV (−0.8%).", "DD-RSH-CAM's share of exact exchange comes from the electronic permittivity in r²SCAN, and wasn't made self-consistent. Fitted to the screening in the random-phase approximation on r²SCAN's bands, its inverse range is 1.39 Å⁻¹.", "The search can still miss a lower structure. In 91 settled defects of a random sample, twelve further random starting structures at each charge that they held lowered the least energy at some Fermi level by over 0.1 eV in 11, in r²SCAN's first supercell. The median of those falls was 0.4 eV (17% of the gap), and the largest 1.9 eV. Counting unstable charges too, 27 of 424 states fell by over 0.1 eV. This record's values include no such further random structures.", "To scale any error here, 0.1 eV is 2.7% of this crystal's gap in HSE06. The tests and other runs of ours that the methods' notes cite mostly used earlier builds of the programs."], "on r²SCAN": ["Aligned by the mean electrostatic potential, HSE06's valence-band top lies 0.67 eV below r²SCAN's, and its conduction-band bottom 0.05 eV above r²SCAN's, whose gap is 2.99 eV with the supercell's settings. Unless it is said below, a deep level stays put while those edges move, so its depth changes by that edge's shift.", "With r²SCAN, VASP also relaxed the states that are stable or nearly so in a larger supercell, of 144 atoms whose images lie 12.4 Å apart, and corrected them likewise. That changed their energies by +0.01 eV at +1, −0.04 eV at 0, +0.02 eV at −1 and +0.06 eV at −2. One more state was run in that cell, but at a charge of +1 in a form that isn't r²SCAN's stable one, a carrier that was held in the first cell didn't stay localised there by our test, which can be too strict, so its energy is less sure. The results include those changes, while the structures and the relaxation that follows a capture are the first cell's. Any other charge takes the change of the nearest one that was repeated. Counting from the valence-band top, the first cell alone gave (+1/0) at 0.33 eV; (0/−2) at 3.56 eV. Not all of that is settled.", "The level (0/−2) takes more than one electron at once (negative U), and there the charge −1 lies 0.25 eV higher.", "At a charge of 0, it has 4 N at 2.14 to 2.24 Å, where Al had 4 N at 1.91 to 2.06 Å. At a charge of +1, with one unpaired electron and 54% of the atoms' spin on one N, it has 4 N at 2.13 to 2.19 Å, where Al had 4 N at 1.91 to 2.06 Å, and one Al atom has moved 0.9 Å away from the defect's site. At a charge of −2, it has 3 N at 2.27 to 2.57 Å, where Al had 4 N at 1.91 to 2.06 Å (of which 1 N is now 2.99 Å away), and one N atom has moved 1.0 Å away from the defect's site.", "These energies put the crystal 276 meV per atom above its competing phases of other formulas, so it is taken as level with them, which narrows the chemical potentials' range or fixes them.", "At a charge of −2 the defect can capture a hole from the valence-band top, which frees 3.36 eV. The atoms then move, by 2.1 amu^½ Å in mass-weighted distance, and give 0.68 eV to phonons, so the emission peaks at 2.68 eV. Of that relaxation, 0.17 eV is the correction for the cell's size, mostly for the ions' polarisation beyond it. The motion and its forces are only those within the cell. By the forces that set off that motion, the phonons' mean energy is 56 meV, and so the Huang–Rhys factor is 12. That makes the band 0.46 eV wide at half its height in the cold, and 0.52 eV at 300 K. The two states' parabolas cross 2.6 eV up, which is the classical barrier to capture without light. Any error in HSE06's gap passes into these energies. This capture is at the level (−1/−2), 3.36 eV above the valence-band top and 0.35 eV below the conduction-band bottom. That isn't among the levels above, since the state at a charge of −1 misses being stable by 0.25 eV where it comes nearest. In that state, with one unpaired electron and 64% of the atoms' spin on one In and two N, it has 3 N at 2.19 to 2.37 Å, where Al had 4 N at 1.91 to 2.06 Å (of which 1 N is now 2.80 Å away), and one N atom has moved 0.8 Å away from the defect's site. Stiff modes rule the phonons' mean energy, so the Huang–Rhys factor is a lower bound. The hole is taken from its band's edge, though by this method it first traps itself in this crystal, by perhaps 0.18 eV, which would lower the zero-phonon line by as much. In our tests of an earlier version of this method in GaN, emission peaks were 0.15 to 0.9 eV too low, or 4 to 26% of its gap.", "That near the conduction-band bottom, and at so high a charge, (0/−2) may not lie in the gap at all, given the error of the correction for the cell's size. The study stops at a charge of −3, though the defect may have room for more electrons. So a level may be missing, and the formation energy too high where the Fermi level is high. Runs beyond it were made, but some didn't settle or moved atoms too far out for this cell.", "At a charge of +1, but for the move of the valence-band top to HSE06's, holes are bound hardly more deeply than in the perfect crystal, if at all, and may lie on the host. So that charge isn't counted. Whether a charge more positive than 0 is stable isn't known, since that turns on an energy that this method can't give.", "These numbers aren't settled, and are only for information. With the Fermi level at the valence-band top, the formation energy came out at 1.11 eV at a charge of +2 and −0.06 eV at +1. Counted from the valence-band top, the runs put the level (+1/0) at 0.28 eV.", "N₂ is taken as no richer than at 1000 K and 1 bar, and all else is at 0 K. No growth is in equilibrium with so unstable a crystal. ", "HSE06 often makes so wide a gap too narrow, by a few tenths of an eV or, in the widest, by over 2 eV, so levels may lie further from one edge or both than is given, and one just inside the true gap may be missed. The edges' error also passes into the formation energies of charged states, and of those with a shallow or localised carrier.", "The chemical potentials rest on energies at 0 K in r²SCAN, by our DFT code, of the elements, the host and any competing phases, each relaxed within its symmetry and searched for lower magnetic states in small cells. Those phases were picked from lists of known and predicted crystals by earlier calculations and learned potentials' estimates, so one may have been missed. Unmeasured cells that seem to be only the host with a little of the guest weren't counted."], "on HSE06": ["Our DFT code then relaxed the perfect cell and eight of the defect's structures in HSE06, on the same lattice. The perfect cell's atoms moved by up to 0.01 Å, which gained 0.02 eV, and the defect's structures were given the same moves beforehand. The valence-band top and the gap of 3.73 eV are HSE06's by our DFT code for the crystal's own cell, whose atoms were relaxed likewise, but on a k-mesh and with its symmetry kept. That widened the gap by 0.02 eV.", "The study in r²SCAN has these doubts. At a charge of +1, but for the move of the valence-band top to HSE06's, holes are bound hardly more deeply than in the perfect crystal, if at all, and may lie on the host. So that charge isn't counted. Whether a charge more positive than 0 is stable isn't known, since that turns on an energy that this method can't give. The hybrid started only from what was supplied, and from that study's structures, so a level beside a charge of +1 isn't settled here either.", "At each structure's end our DFT code searched for a lower electronic state, with the net spin free. The atoms were held in that search, so it can miss a state that is lower only once they have moved. At a charge of +2 the state that counts is that search's, with opposed moments and no net spin, and lies 0.43 eV below the state with no net spin from which the search began, which is part of its gain on relaxing.", "Last, this hybrid relaxed the defect straight from each supplied structure. At −3 that gave no clearly lower state that is counted.", "With r²SCAN, VASP also relaxed the states that are stable or nearly so in a larger supercell, of 144 atoms whose images lie 12.4 Å apart, and corrected them likewise. That changed their energies by +0.01 eV at +1, −0.04 eV at 0, +0.02 eV at −1 and +0.06 eV at −2. One more state was run in that cell, but at a charge of +1 in a form that isn't r²SCAN's stable one, a carrier that was held in the first cell didn't stay localised there by our test, which can be too strict, so its energy is less sure. HSE06 wasn't run in that cell, and its energies at those charges are given the same changes. Any other charge takes the change of the nearest one that was repeated. But the hybrid's state takes +1.39 eV at −3 instead, which is r²SCAN's change for another of its structures or spins.", "As the Fermi level rises through the gap, the defect's charge seems to go from +1 to 0, then −2. (+1/0) isn't settled, and came out 0.17 eV above the valence-band top and 3.56 eV below the conduction-band bottom. (0/−2) lies 3.59 eV above the valence-band top and 0.14 eV below the conduction-band bottom. It takes more than one electron at once (negative U), and there the charge −1 lies 0.32 eV higher.", "Counting from the valence-band top, the study from r²SCAN's energies, in HSE06's gap of 3.71 eV on r²SCAN's structure, has (+1/0) at 0.28 eV; (0/−2) at 3.61 eV. Not all of that study's levels are settled.", "At a charge of 0, it has 4 N at 2.15 to 2.24 Å, where Al had 4 N at 1.91 to 2.07 Å. At a charge of +1, with one unpaired electron and 67% of the atoms' spin on one N, it has 4 N at 2.13 to 2.21 Å, where Al had 4 N at 1.91 to 2.07 Å, and one Al atom has moved 0.9 Å away from the defect's site. At a charge of −2, it has 3 N at 2.26 to 2.56 Å, where Al had 4 N at 1.91 to 2.07 Å (of which 1 N is now 2.99 Å away), and one N atom has moved 1.0 Å away from the defect's site.", "The defect's own relaxation in HSE06 gained 0.49 eV at +2, 0.02 eV at +1, 0.01 eV at 0, 0.01 eV at −1, 0.01 eV at −2 and 0.81 eV at −3.", "The following capture's numbers are only for information, and aren't settled, since one of its two states isn't counted as stable. At a charge of −2 the defect can capture a hole from the valence-band top, which frees 3.27 eV. The atoms then move, by 2.0 amu^½ Å in mass-weighted distance, and give 0.72 eV to phonons, so the emission peaks at 2.56 eV. Of that relaxation, 0.17 eV is the correction for the cell's size, mostly for the ions' polarisation beyond it. The motion and its forces are only those within the cell. By the forces that set off that motion, the phonons' mean energy is 56 meV, and so the Huang–Rhys factor is 13. That makes the band 0.47 eV wide at half its height in the cold, and 0.53 eV at 300 K. The two states' parabolas cross 2.3 eV up, which is the classical barrier to capture without light. Any error in HSE06's gap passes into these energies. This capture is at the level (−1/−2), 3.27 eV above the valence-band top and 0.46 eV below the conduction-band bottom. That isn't among the levels above, since the state at a charge of −1 misses being stable by 0.32 eV where it comes nearest. In that state, with one unpaired electron and 56% of the atoms' spin on one In and two N, it has 3 N at 2.18 to 2.35 Å, where Al had 4 N at 1.91 to 2.07 Å (of which 1 N is now 2.80 Å away), and one N atom has moved 0.8 Å away from the defect's site.", "That near the conduction-band bottom, and at so high a charge, (0/−2) may not lie in the gap at all, given the error of the correction for the cell's size. The study stops at a charge of −3, though the defect may have room for more electrons. So a level may be missing where the Fermi level is high. Runs beyond it were made, but some didn't settle or moved atoms too far out for this cell.", "HSE06 often makes so wide a gap too narrow, by a few tenths of an eV or, in the widest, by over 2 eV, so levels may lie further from one edge or both than is given, and one just inside the true gap may be missed.", "The search can miss holes that are trapped on separate anions, and the hybrid was given a further start for them only where its notes say so, on one choice of atoms. So a state with several holes may lie lower than any here, by some tenths of an eV or more, which would move or add levels on the valence band's side."], "on DD-RSH-CAM": ["Our DFT code then relaxed the perfect cell and eight of the defect's structures in DD-RSH-CAM, on the same lattice. The perfect cell's atoms moved by up to 0.01 Å, which gained 0.03 eV, and the defect's structures were given the same moves beforehand. The valence-band top and the gap of 4.26 eV are DD-RSH-CAM's by our DFT code for the crystal's own cell, whose atoms were relaxed likewise, but on a k-mesh and with its symmetry kept. That widened the gap by 0.04 eV. DD-RSH-CAM's share of exact exchange falls from 100% at short range to 20% at long range, which is the inverse of the crystal's electronic permittivity, and is half way between at 0.3 Å.", "The study in r²SCAN has these doubts. At a charge of +1, but for the move of the valence-band top to HSE06's, holes are bound hardly more deeply than in the perfect crystal, if at all, and may lie on the host. So that charge isn't counted. Whether a charge more positive than 0 is stable isn't known, since that turns on an energy that this method can't give. The hybrid started only from what was supplied, and from that study's structures, so a level beside a charge of +1 isn't settled here either.", "A charge of +2 isn't counted, since its last carriers may belong to the host, and stay near the defect only in so small a cell. But it may be a real state of the defect.", "At each structure's end our DFT code searched for a lower electronic state, with the net spin free. The atoms were held in that search, so it can miss a state that is lower only once they have moved. At a charge of +2 the state that counts is that search's, with opposed moments and no net spin, and lies 0.65 eV below the state with no net spin from which the search began, which is part of its gain on relaxing.", "Last, this hybrid relaxed the defect straight from each supplied structure. At −3 that gave no clearly lower state that is counted.", "With r²SCAN, VASP also relaxed the states that are stable or nearly so in a larger supercell, of 144 atoms whose images lie 12.4 Å apart, and corrected them likewise. That changed their energies by +0.01 eV at +1, −0.04 eV at 0, +0.02 eV at −1 and +0.06 eV at −2. One more state was run in that cell, but at a charge of +1 in a form that isn't r²SCAN's stable one, a carrier that was held in the first cell didn't stay localised there by our test, which can be too strict, so its energy is less sure. DD-RSH-CAM wasn't run in that cell, and its energies at those charges are given the same changes. Any other charge takes the change of the nearest one that was repeated. But the hybrid's state takes +1.39 eV at −3 instead, which is r²SCAN's change for another of its structures or spins.", "As the Fermi level rises through the gap, the defect's charge seems to go from +2 to +1, then 0, then −2. (+2/+1) isn't settled, and came out 0.08 eV above the valence-band top and 4.18 eV below the conduction-band bottom. (+1/0) isn't settled, and came out 0.82 eV above the valence-band top and 3.44 eV below the conduction-band bottom. (0/−2) lies 4.07 eV above the valence-band top and 0.19 eV below the conduction-band bottom. It takes more than one electron at once (negative U), and there the charge −1 lies 0.32 eV higher.", "Counting from the valence-band top, the study from r²SCAN's energies, in HSE06's gap of 3.7 eV, has (+1/0) at 0.28 eV; (0/−2) at 3.61 eV. That puts (+1/0) 3.43 eV and (0/−2) 0.10 eV below HSE06's conduction-band bottom. Not all of that study's levels are settled.", "At a charge of 0, it has 4 N at 2.15 to 2.25 Å, where Al had 4 N at 1.91 to 2.07 Å. At a charge of +1, with one unpaired electron and 73% of the atoms' spin on one N, it has 4 N at 2.13 to 2.23 Å, where Al had 4 N at 1.91 to 2.07 Å, and one Al atom has moved 0.9 Å away from the defect's site. At a charge of +2, it has 4 N at 2.13 to 2.23 Å, where Al had 4 N at 1.91 to 2.07 Å, and one Al atom has moved 0.9 Å away from the defect's site. At a charge of −2, it has 3 N at 2.27 to 2.57 Å, where Al had 4 N at 1.91 to 2.07 Å (of which 1 N is now 3.00 Å away), and one N atom has moved 1.0 Å away from the defect's site.", "The defect's own relaxation in DD-RSH-CAM gained 0.82 eV at +2, 0.04 eV at +1, 0.01 eV at 0, 0.02 eV at −1, 0.02 eV at −2 and 1.02 eV at −3.", "The following capture's numbers are only for information, and aren't settled, since its level isn't. At a charge of +1 the defect can capture an electron from the conduction-band bottom, which frees 3.44 eV. The atoms then move, by 5.6 amu^½ Å in mass-weighted distance, and give 1.22 eV to phonons, so the emission peaks at 2.22 eV. Of that relaxation, 0.21 eV is the correction for the cell's size, mostly for the ions' polarisation beyond it. The motion and its forces are only those within the cell. By the forces that set off that motion, the phonons' mean energy is 49 meV, and so the Huang–Rhys factor is 25. That makes the band 0.57 eV wide at half its height in the cold, and 0.67 eV at 300 K. The two states' parabolas cross 1.0 eV up, which is the classical barrier to capture without light. Any error in DD-RSH-CAM's gap passes into these energies.", "That near the valence-band top, and at so high a charge, (+2/+1) may not lie in the gap at all, given the error of the correction for the cell's size. That near the conduction-band bottom, and at so high a charge, (0/−2) may not lie in the gap at all, given the error of the correction for the cell's size. The study stops at a charge of −3, though the defect may have room for more electrons. So a level may be missing where the Fermi level is high. Runs beyond it were made, but some didn't settle or moved atoms too far out for this cell.", "The search can miss holes that are trapped on separate anions, and the hybrid was given a further start for them only where its notes say so, on one choice of atoms. So a state with several holes may lie lower than any here, by some tenths of an eV or more, which would move or add levels on the valence band's side.", "This In has no valence electron left to give once the defect's charge is 0, so at +2 the further holes are on the host's atoms."]}, "run_times": ["HSE06 single point, with a search for lower states, in our DFT code, 2 runs (72 atoms): 175 to 673 s each on 8 vCPUs (AMD EPYC, Intel Xeon).", "HSE06 relaxation, with a search for lower states, in our DFT code, 10 runs (72 atoms): 117 to 2,312 s each on 8 vCPUs (AMD EPYC, Intel Xeon).", "HSE06 band edges of the host in our DFT code (8 atoms): 15 s on 16 vCPUs (AMD EPYC).", "HSE06 relaxation of the host's own cell in our DFT code (8 atoms): 34 s on 8 vCPUs (AMD EPYC).", "HSE06 band edges of the host in our DFT code (8 atoms): 35 s on 8 vCPUs (Intel Xeon).", "DD-RSH-CAM single point, with a search for lower states, in our DFT code, 2 runs (72 atoms): 105 to 261 s each on 8 vCPUs (AMD EPYC).", "DD-RSH-CAM relaxation, with a search for lower states, in our DFT code, 10 runs (72 atoms): 179 to 2,741 s each on 8 vCPUs (AMD EPYC, Intel Xeon).", "DD-RSH-CAM band edges of the host in our DFT code (8 atoms): 25 s on 16 vCPUs (AMD EPYC).", "DD-RSH-CAM relaxation of the host's own cell in our DFT code (8 atoms): 42 s on 8 vCPUs (AMD EPYC).", "DD-RSH-CAM band edges of the host in our DFT code (8 atoms): 39 s on 8 vCPUs (AMD EPYC).", "HSE06 single point of a reference in our DFT code, 2 runs (1 atoms): 12 to 24 s each on 8 vCPUs (AMD EPYC).", "r²SCAN single point, with a search for lower states, in our DFT code, 4 runs (72 atoms): 29 to 188 s each on 8 vCPUs (AMD EPYC, Intel Xeon).", "r²SCAN single point of a reference in our DFT code, 2 runs (1 atoms): 3 to 5 s each on 8 vCPUs (AMD EPYC).", "G₀W₀ of the host in our DFT code (8 atoms): 34 s on 16 vCPUs (Intel Xeon).", "G₀W₀ of a doped supercell in our DFT code, 2 runs (72 atoms): 63 to 113 s each on 16 vCPUs (Intel Xeon)."]}